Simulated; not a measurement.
{"formula": "Ba2As2TeO9", "space_group": "P-1", "property": "electronic permittivity and Born charges", "method": {"name": "HSE06 perturbation theory, with the ions held, on the structure from r²SCAN", "program": "dft", "known_error": "In our tests of HSE06 on 19 crystals without moments, the electronic permittivity was typically 2% from the measured one, and at worst 35% too low."}, "notes": ["The indices and the reflectance, at normal incidence, hold well below the gap and above the vibrations, and the polarisability is by Clausius and Mossotti's relation. A single permittivity is a mean over directions, and the single index and the reflectance follow from the mean electronic permittivity. The principal indices are listed lowest first, and the birefringence is their spread.", "Tensors have x along a and y in the plane of a and b, and a Born tensor is that of the atom at its site's listed position, with a row for each direction of the field. An element's sites are numbered in the structure's order.", "The structure's stability wasn't tested in HSE06.", "The values leave out spin–orbit coupling.", "The remaining notes are on the crystal's structure and ground state.", "The gap in r²SCAN is typically 20 to 30% too narrow, by our tests."], "values": {"electronic_permittivity": 3.14, "refractive_index": 1.77, "principal_refractive_indices": [1.694, 1.807, 1.815], "birefringence": 0.122, "reflectance_below_the_gap": 0.078, "electronic_polarisability_Å3_per_formula_unit": 23.1, "electronic_permittivity_tensor": [[2.98, 0.02, 0.18], [0.02, 3.28, -0.03], [0.18, -0.03, 3.17]], "born_charges_e": [{"site": "Ba1", "mean": 2.82, "tensor": [[2.87, -0.08, -0.17], [-0.05, 2.84, -0.15], [-0.03, -0.2, 2.76]]}, {"site": "Ba2", "mean": 2.72, "tensor": [[2.65, 0.02, -0.02], [0, 2.51, 0.14], [-0.33, 0.2, 2.99]]}, {"site": "As1", "mean": 3.45, "tensor": [[3.71, -0.07, 0.47], [-0.53, 3.05, -0.21], [0.61, 0.24, 3.59]]}, {"site": "As2", "mean": 3.56, "tensor": [[3.2, 0.18, -0.04], [0.05, 4.56, -0.1], [0.8, 0.09, 2.92]]}, {"site": "Te", "mean": 4.38, "tensor": [[2.81, 0.17, 1.53], [0.71, 5.53, -0.34], [1.11, -0.69, 4.79]]}, {"site": "O1", "mean": -1.78, "tensor": [[-1.93, 0.42, -0.06], [0.44, -2.15, -0.23], [-0.16, -0.17, -1.26]]}, {"site": "O2", "mean": -1.71, "tensor": [[-1.74, -0.45, 0.01], [-0.32, -1.98, 0.13], [0.01, 0.06, -1.42]]}, {"site": "O3", "mean": -1.64, "tensor": [[-1.83, -0.02, 0.35], [0.06, -1.33, 0.08], [0.08, 0.03, -1.74]]}, {"site": "O4", "mean": -1.82, "tensor": [[-1.7, 0.03, 0], [0.04, -1.47, 0.11], [0.2, -0.1, -2.28]]}, {"site": "O5", "mean": -2.09, "tensor": [[-1.85, 0.33, -1.21], [0.07, -1.48, 0.99], [-0.91, 0.89, -2.94]]}, {"site": "O6", "mean": -1.83, "tensor": [[-1.35, 0.06, -0.23], [0.14, -1.79, 0.08], [-0.2, 0.07, -2.35]]}, {"site": "O7", "mean": -1.83, "tensor": [[-1.9, -0.48, -0.15], [-1.12, -2.1, -0.57], [-0.46, -0.58, -1.49]]}, {"site": "O8", "mean": -2.13, "tensor": [[-1.48, 0.55, -0.34], [0.93, -2.82, 1.01], [-0.73, 0.91, -2.07]]}, {"site": "O9", "mean": -2.1, "tensor": [[-1.45, -0.66, -0.14], [-0.4, -3.35, -0.95], [0.03, -0.74, -1.49]]}]}, "structure": {"cell": {"a": 7.175, "b": 7.499, "c": 9.146, "alpha": 77.16, "beta": 80.8, "gamma": 76.57}, "sites": [["Ba", "2i", 0.1126, 0.3818, 0.2388], ["Ba", "2i", 0.3691, 0.8032, 0.4171], ["As", "2i", 0.1393, 0.1203, 0.6448], ["As", "2i", 0.3736, 0.5158, 0.8154], ["Te", "2i", 0.357, 0.8912, 0.9547], ["O", "2i", 0.0499, 0.7028, 0.3456], ["O", "2i", 0.0728, 0.9142, 0.6722], ["O", "2i", 0.1817, 0.5233, 0.9424], ["O", "2i", 0.288, 0.1535, 0.4826], ["O", "2i", 0.2938, 0.1111, 0.779], ["O", "2i", 0.3319, 0.5139, 0.6416], ["O", "2i", 0.3809, 0.074, 0.0937], ["O", "2i", 0.4361, 0.6647, 0.1415], ["O", "2i", 0.4723, 0.7099, 0.8057]], "relaxed_in": "r²SCAN", "starting_structure": "a guess, made by putting other elements into another crystal's structure, and relaxing or resizing it with learned potentials"}, "ground_state": {"method": "r²SCAN", "program": "dft", "energy_above_hull_meV_per_atom": 0, "magnetic_order": "none"}, "run_times": {"this_property": ["HSE06 single point (28 atoms, 8 k-points): 38 s on 16 vCPUs (Intel Xeon).", "HSE06 DFPT permittivity and Born charges with their ground state (28 atoms, 8 k-points, further k-points of its own for the field's response): 4.0 min on 16 vCPUs (Intel Xeon).", "Together these used 75 vCPU-minutes."]}}